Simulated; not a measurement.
{"material": "amorphous Ti₀.₈Ga₀.₂O₁.₉ on GaAs", "family": "amorphous insulators on silicon, germanium and other cubic channels", "design": {"channel": "GaAs", "host": "Ti", "guest": "Ga", "share": 0.2, "nitrogen": 0}, "what": "one cell of amorphous Ti₀.₈Ga₀.₂O₁.₉", "formula": "Ga8Ti32O76", "method": "Quenched from the melt with the learned potential PET-MAD, which also gave the vibrations, and relaxed with its cell in r²SCAN (our DFT code). The gap with vibrations is from one snapshot, so its difference from the gap at rest is noisy. A gap is at Γ. It passes over one filled level for every 20 anions, and up to as many empty ones that are spread over fewer than ten atoms. The number of empty levels that are passed over is 1 in r²SCAN, 0 in HSE06, and in dielectric-dependent PBE0 0 at rest and 0 in the snapshot. So those four gaps may not all end on the same level. With no empty level passed over in each, and the same filled ones, the gaps would be 3.40, 4.61, 5.24 and 4.69 eV. Our DFT code is version 0.2.0, and VASP is version 6.6.1, in our patched build r10. PET-MAD gives forces in two ways, as the gradient of its energy and by a quicker direct prediction, which needn't agree with it. This cell was quenched with the gradient, and the glasses in the method's own check against measurements with the direct forces. The optical permittivity is from r²SCAN in VASP.", "check_against_measurements": {"summary": "This method failed its check, against internal photoemission from one group on 12 channels and photoemission from seven groups on silicon. Between channels, a change in the insulator's conduction edge over the channel's valence edge was 0.68 eV off (root mean square), where 0.5 was allowed and predicting no change gives 0.70. A change of insulator was 0.69 eV off for electrons, against 0.64, and 0.87 for holes, against 0.92. Without silica, both were about twice as far off as predicting no change. Against internal photoemission, the conduction edges of insulators other than silica lay 0.5 eV too low on silicon, on average, and 0.5 eV too high on germanium. Barriers for holes were 0.7 eV too high on average, and Al₂O₃'s and HfO₂'s on silicon 0.9 to 2.3 eV too high. Nine of the alloy channels weren't compared, SiGe among them. The channel's gap, which the barrier for electrons subtracts, is unchecked, as are the density, the permittivity and the bonds.", "properties": {}}, "caveats": ["By our own rule, a cell is partly crystallised if its cations' strongest Bragg peak is over half a perfect crystal's. Glassy ones have 0.15 to 0.4 of it, and some lie between.", "The hybrid's gaps of these glasses can miss those of real films by about 2 eV either way. Silica's is 9.9 eV against a measured 8.9 (Afanas'ev and Stesmans, 2000)."], "quench_ps": 14.7, "partly_crystallised": false, "density_g_cm3": 3.472, "optical_permittivity_zz": 4.246, "gap_ev": {"r2scan": 3.49, "hse06": 4.614, "dielectric_dependent_pbe0": 5.238, "dielectric_dependent_pbe0_with_vibrations": 4.689}, "cations": {"Ga": {"anions_around": 4.125, "median_bond_angstrom": 1.853}, "Ti": {"anions_around": 5.281, "median_bond_angstrom": 1.911}}, "largest_force_left_ev_angstrom": 0.064, "structure_from_learned_potential": {"lattice_angstrom": [[11.665, 0.0, 0.0], [0.0, 11.665, 0.0], [0.0, 0.0, 11.665]], "sites_fractional": [["Ga", 0.1745, 0.8793, 0.3479], ["O", 0.4227, 0.1998, 0.5942], ["O", 0.0913, 0.7478, 0.3831], ["O", 0.267, 0.1138, 0.2246], ["O", 0.5732, 0.7328, 0.1178], ["O", 0.6192, 0.8207, 0.7976], ["Ti", 0.8518, 0.3413, 0.5735], ["Ga", 0.4822, 0.7577, 0.7446], ["O", 0.1817, 0.9536, 0.4855], ["Ti", 0.1213, 0.0828, 0.1407], ["O", 0.7177, 0.1622, 0.0557], ["O", 0.7745, 0.089, 0.2775], ["Ti", 0.5128, 0.3682, 0.9252], ["Ti", 0.1176, 0.8719, 0.9031], ["O", 0.9641, 0.1061, 0.15], ["O", 0.6292, 0.1905, 0.4426], ["O", 0.7253, 0.5636, 0.2547], ["Ti", 0.2175, 0.6572, 0.4383], ["O", 0.8178, 0.5088, 0.5706], ["O", 0.2319, 0.1903, 0.8202], ["Ti", 0.9153, 0.019, 0.2815], ["Ga", 0.6106, 0.787, 0.966], ["O", 0.5033, 0.8914, 0.551], ["O", 0.2497, 0.5783, 0.8234], ["Ga", 0.1529, 0.387, 0.5377], ["Ti", 0.301, 0.5446, 0.1873], ["O", 0.9852, 0.1032, 0.3865], ["O", 0.0127, 0.444, 0.1213], ["O", 0.7839, 0.9436, 0.6819], ["O", 0.1723, 0.5827, 0.2547], ["O", 0.1229, 0.5442, 0.5045], ["O", 0.9383, 0.7346, 0.5862], ["O", 0.4313, 0.4973, 0.6645], ["O", 0.3453, 0.8331, 0.7382], ["Ti", 0.4893, 0.2382, 0.453], ["Ti", 0.6642, 0.9755, 0.7932], ["O", 0.4333, 0.0607, 0.4204], ["O", 0.8714, 0.3156, 0.9875], ["O", 0.9694, 0.1569, 0.8033], ["Ti", 0.245, 0.2699, 0.2794], ["Ti", 0.6922, 0.0262, 0.1162], ["O", 0.0114, 0.5515, 0.7121], ["Ti", 0.3274, 0.6542, 0.9571], ["O", 0.471, 0.2903, 0.0539], ["O", 0.2406, 0.3662, 0.6691], ["O", 0.2296, 0.7724, 0.9613], ["Ti", 0.8789, 0.0796, 0.6911], ["Ga", 0.9489, 0.7325, 0.3237], ["O", 0.3066, 0.0274, 0.6499], ["O", 0.102, 0.254, 0.2231], ["Ga", 0.0978, 0.6278, 0.8142], ["Ti", 0.58, 0.769, 0.4881], ["Ti", 0.4773, 0.5361, 0.5172], ["Ti", 0.804, 0.2608, 0.8518], ["O", 0.7586, 0.1119, 0.8096], ["Ti", 0.8652, 0.8606, 0.5485], ["O", 0.4272, 0.2381, 0.2962], ["O", 0.1447, 0.182, 0.5874], ["Ti", 0.4834, 0.3516, 0.1933], ["Ti", 0.0705, 0.5814, 0.1005], ["Ti", 0.9645, 0.5763, 0.5713], ["O", 0.1353, 0.9823, 0.7908], ["Ti", 0.7582, 0.5257, 0.4091], ["O", 0.7583, 0.7239, 0.992], ["O", 0.3569, 0.5747, 0.4269], ["O", 0.3111, 0.3833, 0.1926], ["O", 0.8439, 0.1795, 0.5821], ["O", 0.8231, 0.3472, 0.7309], ["O", 0.2985, 0.7792, 0.3291], ["O", 0.9607, 0.7035, 0.1669], ["O", 0.5096, 0.6827, 0.609], ["O", 0.4825, 0.5135, 0.2133], ["O", 0.5062, 0.3923, 0.4644], ["O", 0.8179, 0.913, 0.1437], ["O", 0.5635, 0.0567, 0.1969], ["O", 0.6458, 0.9494, 0.9746], ["Ti", 0.2208, 0.8671, 0.6636], ["O", 0.9724, 0.9847, 0.5983], ["O", 0.086, 0.2134, 0.011], ["Ti", 0.73, 0.3192, 0.0798], ["Ti", 0.616, 0.5826, 0.1518], ["O", 0.5345, 0.7794, 0.3392], ["O", 0.7805, 0.3628, 0.42], ["O", 0.1498, 0.009, 0.0024], ["O", 0.6658, 0.314, 0.9032], ["O", 0.0315, 0.625, 0.9584], ["O", 0.233, 0.3198, 0.4217], ["O", 0.3647, 0.6789, 0.121], ["O", 0.3891, 0.9277, 0.1896], ["O", 0.8414, 0.3027, 0.1975], ["O", 0.4269, 0.3142, 0.8105], ["O", 0.1162, 0.7788, 0.7646], ["O", 0.9, 0.8766, 0.3805], ["O", 0.4263, 0.4988, 0.918], ["Ti", 0.981, 0.2896, 0.1161], ["Ti", 0.4254, 0.7872, 0.2289], ["O", 0.548, 0.0371, 0.7209], ["O", 0.9963, 0.3734, 0.5498], ["O", 0.9708, 0.862, 0.9521], ["O", 0.6214, 0.5923, 0.4568], ["Ti", 0.4239, 0.0631, 0.266], ["O", 0.4673, 0.718, 0.9038], ["Ti", 0.4494, 0.0287, 0.592], ["Ti", 0.3425, 0.4478, 0.7719], ["Ti", 0.2727, 0.1962, 0.6709], ["Ga", 0.0764, 0.0665, 0.507], ["O", 0.2247, 0.5427, 0.0484], ["O", 0.7256, 0.8066, 0.5089], ["O", 0.6401, 0.4617, 0.0528], ["O", 0.6326, 0.3095, 0.2239], ["Ga", 0.7347, 0.2364, 0.3275], ["O", 0.2367, 0.7455, 0.5621], ["O", 0.0916, 0.9538, 0.2352], ["Ti", 0.876, 0.7943, 0.0566], ["Ti", 0.108, 0.1244, 0.8796], ["O", 0.895, 0.6057, 0.3983]]}, "structure_after_r2scan": {"lattice_angstrom": [[11.786, 0.359, -0.186], [0.359, 11.851, -0.258], [-0.186, -0.258, 11.338]], "sites_fractional": [["Ga", 0.1561, 0.8767, 0.3541], ["O", 0.4188, 0.1999, 0.5962], ["O", 0.082, 0.7484, 0.3855], ["O", 0.2623, 0.1163, 0.2267], ["O", 0.6084, 0.7102, 0.0879], ["O", 0.6184, 0.8229, 0.7871], ["Ti", 0.8568, 0.348, 0.5836], ["Ga", 0.4808, 0.7665, 0.735], ["O", 0.173, 0.9466, 0.5005], ["Ti", 0.1181, 0.087, 0.1444], ["O", 0.7167, 0.1595, 0.0587], ["O", 0.7739, 0.0919, 0.2796], ["Ti", 0.5142, 0.3658, 0.926], ["Ti", 0.1299, 0.8782, 0.9052], ["O", 0.9626, 0.1125, 0.1542], ["O", 0.6245, 0.1885, 0.4555], ["O", 0.7259, 0.5516, 0.2518], ["Ti", 0.2061, 0.6498, 0.4364], ["O", 0.8211, 0.5146, 0.5752], ["O", 0.2305, 0.1913, 0.8297], ["Ti", 0.9175, 0.0198, 0.2751], ["Ga", 0.6316, 0.7842, 0.951], ["O", 0.5029, 0.883, 0.5576], ["O", 0.255, 0.5873, 0.822], ["Ga", 0.1503, 0.3888, 0.5418], ["Ti", 0.3052, 0.5442, 0.19], ["O", 0.9821, 0.0975, 0.3936], ["O", 0.0164, 0.449, 0.1092], ["O", 0.7761, 0.9453, 0.6715], ["O", 0.17, 0.589, 0.2529], ["O", 0.1201, 0.5408, 0.5003], ["O", 0.9367, 0.7362, 0.5887], ["O", 0.4181, 0.4923, 0.6459], ["O", 0.3427, 0.8417, 0.7375], ["Ti", 0.4827, 0.2367, 0.4578], ["Ti", 0.6663, 0.9771, 0.7936], ["O", 0.4398, 0.0546, 0.4185], ["O", 0.8667, 0.3091, 0.9906], ["O", 0.9646, 0.1552, 0.8046], ["Ti", 0.2443, 0.2722, 0.2831], ["Ti", 0.6975, 0.0257, 0.1156], ["O", 0.0189, 0.5577, 0.7152], ["Ti", 0.3447, 0.6592, 0.9523], ["O", 0.471, 0.2953, 0.0549], ["O", 0.2338, 0.3682, 0.6801], ["O", 0.2407, 0.7778, 0.9668], ["Ti", 0.8715, 0.078, 0.6907], ["Ga", 0.9377, 0.7275, 0.3265], ["O", 0.3126, 0.0351, 0.6511], ["O", 0.097, 0.2636, 0.2383], ["Ga", 0.1029, 0.6406, 0.8164], ["Ti", 0.5792, 0.7578, 0.4861], ["Ti", 0.4708, 0.5332, 0.5036], ["Ti", 0.8047, 0.2604, 0.8484], ["O", 0.7587, 0.1085, 0.8119], ["Ti", 0.8566, 0.8583, 0.5449], ["O", 0.4253, 0.2277, 0.2935], ["O", 0.14, 0.1815, 0.5969], ["Ti", 0.4807, 0.3463, 0.2052], ["Ti", 0.0748, 0.583, 0.1023], ["Ti", 0.9617, 0.5786, 0.5719], ["O", 0.1406, 0.9851, 0.7856], ["Ti", 0.7579, 0.5218, 0.4083], ["O", 0.7891, 0.7463, 0.9558], ["O", 0.3517, 0.5756, 0.4051], ["O", 0.3075, 0.3866, 0.2054], ["O", 0.8439, 0.1876, 0.589], ["O", 0.8252, 0.3616, 0.742], ["O", 0.2856, 0.7835, 0.3329], ["O", 0.9601, 0.6999, 0.1678], ["O", 0.5036, 0.6759, 0.6015], ["O", 0.4803, 0.5037, 0.2132], ["O", 0.4969, 0.3885, 0.4416], ["O", 0.831, 0.9169, 0.1384], ["O", 0.564, 0.0475, 0.1929], ["O", 0.6521, 0.9487, 0.9704], ["Ti", 0.2152, 0.869, 0.6611], ["O", 0.9663, 0.9796, 0.6009], ["O", 0.083, 0.2113, 0.0196], ["Ti", 0.7298, 0.3125, 0.0874], ["Ti", 0.6089, 0.5746, 0.1506], ["O", 0.5307, 0.7635, 0.3308], ["O", 0.775, 0.3601, 0.43], ["O", 0.1609, 0.0157, 0.003], ["O", 0.6616, 0.3041, 0.8964], ["O", 0.0363, 0.6512, 0.9628], ["O", 0.2435, 0.3131, 0.435], ["O", 0.3825, 0.6721, 0.1242], ["O", 0.3846, 0.9252, 0.1864], ["O", 0.8443, 0.3138, 0.2039], ["O", 0.423, 0.3162, 0.8076], ["O", 0.1187, 0.7846, 0.7626], ["O", 0.8911, 0.8757, 0.3803], ["O", 0.4339, 0.5034, 0.9151], ["Ti", 0.9799, 0.301, 0.123], ["Ti", 0.4045, 0.7877, 0.2388], ["O", 0.5473, 0.0434, 0.7261], ["O", 0.9975, 0.3751, 0.5504], ["O", 0.9865, 0.8806, 0.9528], ["O", 0.6168, 0.5812, 0.4517], ["Ti", 0.4259, 0.0584, 0.2601], ["O", 0.4706, 0.7196, 0.8929], ["Ti", 0.4501, 0.0283, 0.5913], ["Ti", 0.3436, 0.4524, 0.7666], ["Ti", 0.2712, 0.1972, 0.6778], ["Ga", 0.0677, 0.0657, 0.5233], ["O", 0.2301, 0.5464, 0.0484], ["O", 0.7239, 0.7894, 0.5015], ["O", 0.6408, 0.4517, 0.0514], ["O", 0.6329, 0.3042, 0.231], ["Ga", 0.7262, 0.2315, 0.3449], ["O", 0.2339, 0.7373, 0.5634], ["O", 0.088, 0.9541, 0.2333], ["Ti", 0.8997, 0.7967, 0.0423], ["Ti", 0.1101, 0.1251, 0.8794], ["O", 0.8925, 0.6024, 0.3982]]}, "run_times": ["r²SCAN and HSE06 on the channel's crystal in our DFT code (8 atoms): 46 s on 16 vCPUs (Intel Xeon).", "melt and quench of the insulator on the channel with PET-MAD, 10 runs (245 atoms): 866 to 1,186 s each on 16 vCPUs (Intel Xeon).", "r²SCAN relaxation of the stack in our DFT code, 10 runs (245 atoms): 267 to 731 s each on 16 vCPUs (Intel Xeon).", "melt, quench and vibrations of the glass with PET-MAD, on its energy's gradient, 6 runs (116 atoms): 4,272 to 4,612 s each on 4 vCPUs (AMD EPYC).", "r²SCAN relaxation of the glass in our DFT code, 6 runs (116 atoms): 158 to 660 s each on 16 vCPUs (AMD EPYC).", "levels of the glass in our DFT code, once with HSE06 and twice with dielectric-dependent PBE0, 6 runs (116 atoms): 365 to 1,112 s each on 16 vCPUs (AMD EPYC, Intel Xeon)."]}